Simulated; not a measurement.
{"formula": "CrMnFeAs", "space_group": "F-43m", "property": "plasma frequency and Fermi velocity", "method": {"name": "r²SCAN", "program": "The DFT code and BoltzTraP2 26.3.1", "known_error": "In our tests on 28 metals, its plasma frequencies missed the measured ones by 13% in the median and were mostly too high, most of all in the magnets Fe and FeSn, at 1.7 and 2.6 times the measured."}, "notes": ["BoltzTraP2 interpolated the bands from 145 irreducible k-points. The sums over the Fermi surface are at 300 K, without spin–orbit coupling. The plasma frequency is Drude's, unscreened. All electrons are taken to have one mean free path λ, which isn't calculated. Correlations that make electrons heavier are left out.", "These are the figures of the magnetic order that is given, and can change much with that order.", "The remaining notes are on the crystal's structure and ground state.", "r²SCAN puts the magnetic metals Cr, Fe and Co too low in energy beside many of their compounds, so one that has been made can seem unstable, most of all where that element is among its competing phases.", "r²SCAN can give a metal moments that are too large, or that the real one lacks, and can choose the wrong order."], "values": {"plasma_frequency_eV": 1.77, "rms_fermi_velocity_1e5_m_per_s": 2.26, "resistivity_times_mean_free_path_1e-16_ohm_m2": 45.6, "spin_polarisation_of_current_percent": 72}, "structure": {"cell": {"a": 5.883}, "sites": [["Cr", "4a", 0, 0, 0], ["Mn", "4c", 0.25, 0.25, 0.25], ["Fe", "4b", 0.5, 0.5, 0.5], ["As", "4d", 0.75, 0.75, 0.75]], "relaxed_in": "r²SCAN", "starting_structure": "a calculated one from the Open Quantum Materials Database"}, "ground_state": {"method": "r²SCAN", "program": "dft", "energy_above_hull_meV_per_atom": 235, "magnetic_order": "ferrimagnetic"}, "notes_on_the_results": {"notes": ["The mean plasma frequency is 1.64 eV for the majority spin and 0.66 eV for the minority spin, which add in squares. In these sums the two spins have 0.29 and 0.01 states per eV and atom, with root-mean-square velocities of 2.13 and 4.68 × 10⁵ m/s. With one relaxation time, the current's spin polarisation is 72%, in favour of the majority spin."]}, "run_times": {"this_property": ["r²SCAN single point with band energies, 3 runs (4 atoms, 16×16×16 k-mesh, spin-polarised): from 31 s (bands at 56 k-points) to 68 s (bands at 320 k-points) on 4 vCPUs (Intel Xeon), summing to 2.2 min.", "BoltzTraP2, band interpolation and Boltzmann transport, 2 runs (4 atoms, 8 bands): 10 s (56 irreducible k-points) and 10 s (145 irreducible k-points) on 4 vCPUs (AMD EPYC).", "Together these used 10 vCPU-minutes."]}}